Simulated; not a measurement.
{"property": "core-level binding energies and their shifts (XPS)", "surface": "bare Mo(110)", "species": "AlCl3 (aluminium trichloride), after a reaction on the surface. It is split into AlCl (bonded to the surface's Mo) and 2 × Cl (bonded to the surface's Mo). Within the adsorbate 2 Al–Cl bonds opened.", "structure_from": "r²SCAN+rVV10 in our DFT code relaxed it, after a search with a learned potential. That search was for the whole adsorbate and met this product on the way, so other products may lie lower, and the barrier to it wasn't calculated. In that functional it lies at -3.97 eV from the clean slab and the free adsorbate.", "series": ["Core levels of the products of the adsorption of the methylaluminium chlorides on bare Mo(110), changing the number of Cl", "Core levels of the products of the adsorption of compounds of Al on bare Mo(110), changing the ligands", "Core levels of the products of the adsorption of the compounds MCl3 on bare Mo(110), changing the central atom M", "Core levels of the products of the adsorption of AlCl3 on the close-packed faces of bare metals, changing the metal", "Core levels of the products of the adsorption of AlCl3 on the metals, nitrides and oxides that meet in selective deposition, changing the surface"], "slab": "The slab was cut from the bulk crystal, with 4 atomic layers. The lowest 2 are held at the bulk's places. Here its cell has 64 Mo, Al and 3 Cl in all, on 1.12 nm², which makes 0.89 of the added species per nm².", "definition": "A binding energy is the energy that takes one electron out of that atom's core shell, with the other electrons relaxed and the nuclei held, as in the main line of an X-ray photoelectron spectrum (XPS). It counts from the Fermi level. For a shift from a gas, the clean face's work function is added. A shift is this line less the other, so that a positive one is a higher binding energy. Its initial-state part is the change in the depth of the shell's Kohn–Sham level without a hole, and its final-state part is the rest, which is negative where the hole is better screened. Satellites, multiplets and vibrations are left out.", "method": "Plane-wave PAW DFT in VASP 6.6.1, in r²SCAN, RPBE and PBEsol, all on that one structure, with a cutoff of 450 eV, real-space projectors, Gaussian smearing of 0.15 eV, a Γ-centred 3×3 mesh, and the Coulomb kernel cut off across the vacuum. The PAW files are Mo_sv, Al_GW and Cl_GW. Each energy is the difference of two self-consistent total energies, with and without the hole (ΔSCF). The hole is spherical and has no spin, and the rest of the core is frozen. The runs have no spin. The electron goes to the Fermi level. Our own classical correction, for a charge and its mirror image with the calculated dipole, takes out the repulsion of the hole's periodic images. Charges are Bader's, from critic2, and count the hole's own. They're only a rough guide to a shift, since a hole makes its atom's basin swell, and the border between two atoms of one element moves easily. So a species' gain of Bader electrons overstates what the hole draws from the slab, most of all where its atom is bonded to the surface. A bond here is a distance within about 0.4 Å of the sum of two covalent radii.", "scale": "The calculation gives only differences, so each functional is made to match one measured line of each element, which no shift depends on: Al 2p3/2 at 72.7 eV from the Fermi level in aluminium (as given by Preobrajenski et al., 2021); Cl 2p3/2 at 207.39 eV in HCl gas (as given by Beach, 1985); Mo 3d5/2 at 227.9 eV from the Fermi level in molybdenum (as given by the X-Ray Data Booklet).", "known_errors": "Our lab check was on faces of metals, clean and with atoms or small molecules. r²SCAN missed 19 measured shifts of the substrate's own top atoms by 0.07 eV on average, or 20% of their mean size (RPBE by 0.06 eV and PBEsol by 0.06 eV), and by 0.1 at most, and had the right sign in 15 of the 15 of 0.2 eV or more. It missed 34 binding energies by 0.20 eV on average, or 0.05% (RPBE by 0.26 eV and PBEsol by 0.27 eV), and by 0.7 at most. In a change of those from one species or surface to another it missed by 0.29 eV, or 23% of the changes' mean size. That met our own marks. It had no case like this one, with such a species on this sort of substrate, so these values' errors may be larger. The scale of Al is set in a metallic crystal, and carries over to other materials less well. On such scales r²SCAN's binding energies of gases were off from measurements by -0.1 to +0.1 eV for Sn, -1.2 to -0.3 eV for Ti, -1.1 to -0.3 eV for Cr, +0.3 to +0.4 eV for Fe and +0.2 to +0.9 eV for Co (at most 0.3%), and no other element was tested. A distance between such a line and another element's has that error too, and shifts between like compounds should be surer. On the molecules by which we chose the PAW files, r²SCAN's shifts differed on average from those of all-electron PySCF, whose whole core relaxes, by 0.15 eV for Al (6%; 6 molecules; 0.09 eV in the final-state part alone), 0.09 eV for Cl (3%; 7 molecules; 0.03 eV in the final-state part alone) and 0.17 eV for Mo (3%; 4 molecules; 0.04 eV in the final-state part alone). In tests on Al, Cu or Ru, a line moved by 0.02 eV on average and 0.07 at most with the holes twice as far apart, at the same coverage (6 holes, in PBEsol); by 0.01 eV on average and 0.02 at most with a finer k-mesh (6 holes, in PBEsol); by 0.04 eV on average and 0.14 at most with a cutoff of 600 eV and exact projectors (6 holes, in r²SCAN). At the top of a tall species the holes' distance moved one by 0.11 eV. No thicker slab of a metal was tested. No shift of a surface species from a free molecule was checked against measurements, and such a one also has the error of the face's vacuum level. The lines are for this coverage, and include the field of the species in the other cells. In three PBEsol tests outside metals, a quarter of the coverage moved a line by 0.14 to 0.37 eV, or 14 to 27% of the species' change to the vacuum level. A line also depends on its structure: bonds 0.02 Å shorter moved one molecule's Hf 4f by 0.22 eV.", "substrate": {"about": "Its own lines are of a hole in a supercell of 64 atoms of the bulk crystal, at the slab's calculated lattice. The scales' crystals have lattices of their own, so even a pure metal's line can differ a little from the one that sets its scale.", "binding_energy_eV": {"Mo 3d5/2": {"r²SCAN": 227.9, "RPBE": 227.9, "PBEsol": 227.9}}, "clean_face's_work_function_eV": {"r²SCAN": 4.63, "RPBE": 4.45, "PBEsol": 4.74}, "work_function_with_the_species_in_r²SCAN_eV": 4.99}, "lines": [{"line": "Al 2p3/2", "atom": "Al1", "which_is": "Al in AlCl, bonded to Cl, and to 4 Mo of the surface", "atoms_like_it_with_itself": 1, "bond_lengths_ang": {"Cl": [2.1], "surface Mo": [2.57, 2.65, 2.87, 2.99]}, "height_over_the_clean_face's_outermost_heavy_atom_ang": 2.1, "binding_energy_eV": {"r²SCAN": 72.49, "RPBE": 72.55, "PBEsol": 72.59}, "shifts": [{"from": "free AlCl3's Al bonded to 3 Cl", "eV": {"r²SCAN": -5.52, "RPBE": -5.39, "PBEsol": -5.08}, "initial-state_part_in_r²SCAN_eV": -1.93, "final-state_part_in_r²SCAN_eV": -3.59}], "in_r²SCAN": {"bader_charge_without_and_with_the_hole_e": [1.29, 0.33], "species'_gain_of_bader_electrons_with_the_hole": 1.83, "correction_for_the_hole's_images_already_included_eV": 0.0}}, {"line": "Cl 2p3/2", "atom": "Cl2", "which_is": "Cl, bonded to 3 Mo of the surface", "atoms_like_it_with_itself": 2, "bond_lengths_ang": {"surface Mo": [2.5, 2.51, 2.56]}, "height_over_the_clean_face's_outermost_heavy_atom_ang": 1.9, "binding_energy_eV": {"r²SCAN": 199.42, "RPBE": 199.46, "PBEsol": 199.51}, "shifts": [{"from": "free AlCl3's Cl bonded to Al", "eV": {"r²SCAN": -2.38, "RPBE": -2.44, "PBEsol": -2.2}, "initial-state_part_in_r²SCAN_eV": 1.03, "final-state_part_in_r²SCAN_eV": -3.41}], "in_r²SCAN": {"bader_charge_without_and_with_the_hole_e": [-0.63, -0.12], "species'_gain_of_bader_electrons_with_the_hole": 0.54, "correction_for_the_hole's_images_already_included_eV": 0.0}}, {"line": "Cl 2p3/2", "atom": "Cl3", "which_is": "Cl in AlCl, bonded to Al", "atoms_like_it_with_itself": 1, "bond_lengths_ang": {"Al": [2.1]}, "height_over_the_clean_face's_outermost_heavy_atom_ang": 4.1, "doubt": "The hole draws much of an electron from the slab, although it lies over 4 Å above the surface. That state may be weak in a spectrum, whose main line would then lie higher.", "binding_energy_eV": {"r²SCAN": 198.71, "RPBE": 198.75, "PBEsol": 198.74}, "shifts": [{"from": "free AlCl3's Cl bonded to Al", "eV": {"r²SCAN": -3.09, "RPBE": -3.14, "PBEsol": -2.97}, "initial-state_part_in_r²SCAN_eV": -0.82, "final-state_part_in_r²SCAN_eV": -2.27}], "in_r²SCAN": {"bader_charge_without_and_with_the_hole_e": [-0.81, -0.07], "species'_gain_of_bader_electrons_with_the_hole": 0.91, "correction_for_the_hole's_images_already_included_eV": -0.13}}, {"line": "Mo 3d5/2", "atom": "Mo4", "which_is": "surface Mo bonded to 10 Mo, and to Cl and Al of the species", "atoms_like_it_with_itself": 2, "bond_lengths_ang": {"Mo": "2.67 to 3.23", "species Cl": [2.56], "species Al": [2.65]}, "height_over_the_clean_face's_outermost_heavy_atom_ang": 0.1, "binding_energy_eV": {"r²SCAN": 227.68, "RPBE": 227.67, "PBEsol": 227.68}, "shifts": [{"from": "the substrate's own line", "eV": {"r²SCAN": -0.22, "RPBE": -0.22, "PBEsol": -0.22}, "initial-state_part_in_r²SCAN_eV": -0.11, "final-state_part_in_r²SCAN_eV": -0.11}], "in_r²SCAN": {"bader_charge_without_and_with_the_hole_e": [-0.09, -0.53], "range_of_the_like_atoms'_initial-state_shifts_from_this_one_eV": [0.0, 0.14], "correction_for_the_hole's_images_already_included_eV": 0.0}}, {"line": "Mo 3d5/2", "atom": "Mo5", "which_is": "surface Mo bonded to 10 Mo, and to Al of the species", "atoms_like_it_with_itself": 2, "bond_lengths_ang": {"Mo": "2.63 to 3.23", "species Al": [2.57]}, "height_over_the_clean_face's_outermost_heavy_atom_ang": 0.0, "binding_energy_eV": {"r²SCAN": 227.53, "RPBE": 227.54, "PBEsol": 227.53}, "shifts": [{"from": "the substrate's own line", "eV": {"r²SCAN": -0.36, "RPBE": -0.36, "PBEsol": -0.36}, "initial-state_part_in_r²SCAN_eV": -0.32, "final-state_part_in_r²SCAN_eV": -0.04}], "in_r²SCAN": {"bader_charge_without_and_with_the_hole_e": [-0.34, -0.8], "range_of_the_like_atoms'_initial-state_shifts_from_this_one_eV": [0.0, 0.24], "correction_for_the_hole's_images_already_included_eV": 0.0}}, {"line": "Mo 3d5/2", "atom": "Mo6", "which_is": "surface Mo bonded to 10 Mo, and to Cl of the species", "atoms_like_it_with_itself": 4, "bond_lengths_ang": {"Mo": "2.60 to 3.16", "species Cl": [2.51]}, "height_over_the_clean_face's_outermost_heavy_atom_ang": 0.0, "binding_energy_eV": {"r²SCAN": 227.75, "RPBE": 227.73, "PBEsol": 227.73}, "shifts": [{"from": "the substrate's own line", "eV": {"r²SCAN": -0.15, "RPBE": -0.17, "PBEsol": -0.16}, "initial-state_part_in_r²SCAN_eV": 0.0, "final-state_part_in_r²SCAN_eV": -0.15}], "in_r²SCAN": {"bader_charge_without_and_with_the_hole_e": [0.14, -0.29], "range_of_the_like_atoms'_initial-state_shifts_from_this_one_eV": [-0.05, 0.03], "correction_for_the_hole's_images_already_included_eV": 0.0}}], "agreement_of_the_functionals": {"shifts_whose_sign_they_agree_on": 6, "shifts_whose_sign_they_disagree_on": 0, "their_mean_span": "0.15 eV, or 8% of the shifts' mean size"}, "clean_face's_top_atoms'_binding_energies_in_r²SCAN_eV": ["Mo bonded to 10 Mo, 0.0 Å deep: 227.71", "Mo bonded to 14 Mo, 2.1 Å deep: 228.03"], "structure": {"about": "In Å, with z along the outward normal. The atoms with lines are numbered, and the rest of the species and the slab's nearest atoms follow.", "cell_ang": [[10.891, 0.0, 0.0], [-3.63, 10.268, 0.0], [0.0, 0.0, 21.0]], "atoms": ["Al1 0.00 0.00 0.00", "Cl2 -1.26 -3.24 -0.14", "Cl3 0.01 -0.28 2.08", "Mo4 -0.90 -1.50 -1.99", "Mo5 0.97 1.13 -2.09", "Mo6 -2.72 -4.02 -2.03", "Cl 3.16 -2.41 -0.13", "Mo 0.11 -4.12 -2.04", "Mo 1.77 -1.39 -1.97", "Mo 2.74 -4.05 -2.02", "Mo 4.58 -1.48 -2.02", "Mo -5.32 -4.09 -2.05", "Mo 1.86 2.39 -4.23", "Mo 0.03 -0.18 -4.22", "Mo -1.79 -2.77 -4.20", "Mo -3.62 -5.33 -4.22", "Mo 3.67 1.09 -2.07", "Mo -1.77 1.06 -2.00", "Mo 0.00 3.67 -2.05", "Mo -3.70 -1.42 -2.06", "Mo -1.78 -6.63 -2.08", "Mo 2.77 -0.20 -4.19", "Mo -4.51 -2.76 -4.18", "Mo -0.88 2.39 -4.21", "Mo 2.74 3.65 -2.08", "Mo 0.94 -2.76 -4.17", "Mo -0.88 -5.33 -4.18", "Mo -2.69 -0.20 -4.19"]}, "run_times": ["the ground state of a slab in VASP, in PBEsol and then RPBE and then r²SCAN (68 atoms): 1,483 s on 16 vCPUs (AMD EPYC).", "a core hole of a slab in VASP, in PBEsol and then RPBE and then r²SCAN, 6 runs (68 atoms): 2,224 to 3,359 s each on 16 vCPUs (AMD EPYC, Intel Xeon)."]}